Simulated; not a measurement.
{"fragment": "Al(CH3)BrCl", "formula": "AlCH3BrCl", "face": "Al₃Sc(111)", "about": "Part of a network of reactions for the thermal atomic layer deposition of Al3Sc on itself. The slab was cut from the crystal at rev-vdW-DF2's lattice (a = 4.094 Å), and is 7.3 Å thick, with its lowest 50% of atoms held and Al and Sc outermost. In rev-vdW-DF2 it had the lowest surface energy of 9 endings of 5 low-index faces that aren't polar, each in its smallest cell, at chemical potentials midway between those of the film's equilibria with its two neighbouring solids. In rev-vdW-DF2's tests of this slab with Cl, CO and an adatom, a finer k-mesh than the energies' moved an energy of adsorption by up to 0.03 eV (2.3%), a wider cell (where the site was the same) by 0.04 eV (2.8%), and more held layers by 0.11 eV (7.6%), where the percentages are of those energies' mean size.", "method": "Plane-wave PAW DFT. rev-vdW-DF2 made the structures and vibrations, from starts that learned potentials proposed, and r²SCAN+rVV10, optB88-vdW and RPBE are single points on those structures. optB88-vdW is close kin to rev-vdW-DF2, so their agreement shows little, and RPBE has no dispersion, so it binds large fragments too weakly. A star marks what is adsorbed. Each fragment is alone in its cell on a clean face, where a film that grows is crowded and rough. Energies are electronic, with no zero-point energy unless they say so. The slab is Al48Sc16, with its lowest 32 atoms held, in a cell of 1.16 nm² by 25 Å, with a dipole correction. Its k-mesh is 2×2 shifted for structures and 3×3 shifted for energies, which are extrapolated from a Gaussian smearing of 0.2 eV. Each energy had a search for lower electronic states. rev-vdW-DF2's also tested for a magnet, and the other methods have spin only where it found one. Free molecules and solids were relaxed in rev-vdW-DF2 too, in cells and meshes of their own, and each method has one cutoff for them and the slab. Atoms count as bonded within 1.22 times the sum of their covalent radii plus 0.1 Å, and hollows of different stacking aren't told apart. Wavenumbers are with the slab held still, so by the reduced mass the stretch of a bond to one of its atoms is too low, by up to about half where that atom is much the lighter.", "search": "The learned potential PET-MAD relaxed 112 starts, which were made by docking it at random sites. It then tried 64 changes to the lowest. Another learned potential relaxed 144 more starts. DFT relaxed 5 of the proposed structures.", "known_errors": ["Against 9 binding energies of H, O and small molecules on Ru, Rh and Ir, derived from measurements, the mean absolute error was 0.33 eV (29% of the mean size) in rev-vdW-DF2, 0.49 (43%) in r²SCAN+rVV10, 0.33 (29%) in optB88-vdW and 0.29 (25%) in RPBE. In rev-vdW-DF2, all of them were too strong. RPBE's error is mostly that of NH₃ and two alkanes, which it binds too weakly or not at all. In rev-vdW-DF2, 7 differences between them of over 0.2 eV (0.61 on average) were 25% off, and 100% had the right sign. So rev-vdW-DF2 missed our pass mark (0.2 eV and 25%, with differences under 50% off and 85% right in sign). Trends between faces are barely tested. No measured case had a halogen, a precursor or a large ligand, or was on Mo or a compound.", "In all 26 whole reactions that were checked against tabulated enthalpies (of metal halides, carbonyls and RuO₄), all four methods put the way from the gaseous precursor to the film too far uphill, by a mean 1.6 to 1.9 eV a molecule (47% to 57% of the mean size). Their spread doesn't show this error, and how it's shared among the steps is unknown.", "A random 75 early fragments were searched again, about three times as hard and from another seed. In rev-vdW-DF2 that found a state over 0.1 eV lower (3% of a mean formation energy) in 6 of them, by at most 0.8 eV. The larger ones among them had had about 50 to 65 starts on PET-MAD, where later ones have 112."], "first_starts_that_became_something_else_on_PET-MAD": {"Al(CH3)Br* + Cl*": 4, "AlBrCl* + CH3*": 3, "Al* + CH3* + Br* + Cl*": 1}, "adsorption_energy_eV": {"reaction": "Al(CH3)BrCl(g) → Al(CH3)BrCl*", "rev-vdW-DF2": -1.86, "r²SCAN+rVV10": -1.92, "optB88-vdW": -1.89, "RPBE": -0.91, "range": "1.01 eV, 61% of their mean size (0.06 eV without RPBE)", "signs": "agree"}, "formation_energy_eV": {"reaction": "Al(solid) + HBr(g) + CH4(g) + HCl(g) → Al(CH3)BrCl* + 1.5 H2(g)", "rev-vdW-DF2": -3.38, "r²SCAN+rVV10": -3.47, "optB88-vdW": -3.65, "RPBE": -2.33, "range": "1.32 eV, 41% of their mean size (0.27 eV without RPBE)", "signs": "agree"}, "desorption": {"about": "Whole, by detailed balance with an ideal gas, assuming that every collision sticks with no barrier, on 15 sites a nm². It may react sooner. The adsorbate's atoms vibrate harmonically on a rigid slab, with imaginary modes and those under 50 cm⁻¹ raised to that, which understates the entropy of what is loosely bound.", "°C": [200, 300, 400], "rev-vdW-DF2_zero_point_change_on_adsorbing_eV": 0.0, "free_energy_of_adsorption_at_10_Pa_eV": {"rev-vdW-DF2": [-0.54, -0.27, -0.02], "r²SCAN+rVV10": [-0.6, -0.34, -0.08], "optB88-vdW": [-0.57, -0.3, -0.04], "RPBE": [0.41, 0.68, 0.93]}, "log10_rate_constant_per_s": {"rev-vdW-DF2": [-1.9, 1.4, 3.6], "r²SCAN+rVV10": [-2.6, 0.8, 3.2], "optB88-vdW": [-2.2, 1.1, 3.4], "RPBE": [8.2, 9.7, 10.7], "range": [10.8, 8.9, 7.5], "range_without_RPBE": [0.7, 0.6, 0.4]}}, "in_rev-vdW-DF2": {"bonded": "Al to 2 Al and 1 Sc; Br to 1 Al and 1 Sc; Cl to 1 Sc", "bonds_to_the_slab_Å": {"Al1–Al(s)": [2.64, 3.05], "Al1–Sc(s)": [3.13], "Br2–Sc(s)": [2.88], "Br2–Al(s)": [2.96], "Cl7–Sc(s)": [2.63]}, "own_bonds_Å": {"Al1–Br2": 2.62, "Al1–C3": 1.96, "C3–H4": 1.1, "C3–H5": 1.1, "C3–H6": 1.1, "Al1–Cl7": 2.26}, "bader_charge_e": -0.86, "bader_charges_e": {"Al1": 1.41, "Br2": -0.76, "C3": -0.7, "H4": 0.0, "H5": 0.01, "H6": 0.01, "Cl7": -0.83}, "work_function_eV": {"clean": 4.43, "with_it": 4.57}, "d_band_centre_of_the_bonded_atoms_when_clean_eV": 1.95, "largest_move_of_a_slab_atom_Å": 0.23, "wavenumbers_cm-1": "35 46 60 66 79 99 128 131 155 179 227 345 620 651 669 1167 1394 1398 2932 3012 3019", "poses_and_their_eV_above_it_on_the_structures_mesh": [["Al to 2 Al and 1 Sc; Br to 1 Al and 1 Sc; Cl to 1 Sc", 0.0], ["Al to 2 Al and 1 Sc; Br to 1 Al and 1 Sc; Cl to 1 Sc", 0.02], ["Al to 2 Al and 1 Sc; Br to 1 Sc; Cl to 1 Al and 1 Sc", 0.12]], "structure_Å": "Al1 0.00 0.00 2.24; Br2 2.01 -1.67 2.35; C3 -1.02 -0.60 3.81; H4 -1.28 -1.66 3.72; H5 -1.95 -0.02 3.89; H6 -0.44 -0.45 4.73; Cl7 0.66 2.13 2.62; Sc(s) 0.30 2.17 0.01; Al(s) -1.19 -0.36 -0.09; Al(s) 1.79 -0.23 -0.22; Sc(s) 3.13 -2.79 -0.06"}, "doubts": ["Some of these results are doubtful; see the notes after them."], "notes_on_the_results": {"doubts": ["In DFT 2 of its 5 starts didn't stay whole, and the lowest of those became Al(CH3)Cl* + Br*, so this minimum may be a high and short-lived one, whose energy is no guide to how strongly the face binds it."]}, "run_times": ["a search for a fragment's poses with the learned potential PET-MAD (71 atoms): 534 s on 16 vCPUs (AMD EPYC).", "relaxations with a learned potential, and not DFT (71 atoms): 8 s on one shared H100.", "rev-vdW-DF2 relaxation of a slab, 6 runs (64 to 71 atoms): 17 to 200 s each on 16 vCPUs (AMD EPYC).", "rev-vdW-DF2 single point on a slab, with a search for lower electronic states, 3 runs (64 to 71 atoms): 14 to 260 s each on 16 vCPUs (AMD EPYC).", "r²SCAN+rVV10 single point on a slab, with a search for lower electronic states, 2 runs (64 to 71 atoms): 59 to 76 s each on 16 vCPUs (AMD EPYC).", "optB88-vdW single point on a slab, with a search for lower electronic states, 2 runs (64 to 71 atoms): 23 to 39 s each on 16 vCPUs (AMD EPYC).", "RPBE single point on a slab, with a search for lower electronic states, 2 runs (64 to 71 atoms): 12 to 19 s each on 16 vCPUs (AMD EPYC).", "rev-vdW-DF2 force constants of an adsorbate by finite differences in the DFT code, 2 runs (71 atoms): 151 to 226 s each on 16 vCPUs (AMD EPYC)."]}